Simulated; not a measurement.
{"material": "amorphous BDyO₃ on GaN", "family": "amorphous insulators on GaN and silicon carbide", "design": {"channel": "GaN", "host": "Dy", "guest": "B", "share": 0.5, "nitrogen": 0}, "what": "one periodic stack of amorphous BDyO₃ and GaN(0001), with two interfaces", "formula": "Dy23Ga120B23H18N120O78", "method": "Quenched from the melt with the learned potential PET-MAD, and partly relaxed in r²SCAN (our DFT code) with the channel's inner planes held. The barriers use this stack's line-up, HSE06 edges for the channel, and dielectric-dependent PBE0 edges for the vibrating glass. The channel is two mirrored halves, whose backs are capped with hydrogen and face each other across a gap.", "check_against_measurements": {"summary": "Barriers for holes were compared with 18 photoemission values from three groups, mostly of simple oxides on GaN. A change of insulator within one group's values was 0.63 eV off, against 1.03 eV for predicting no change, but among the metal oxides alone it was hardly better than predicting no change. Barriers for electrons failed the same check (1.6 eV off, no better than no change), and oxynitrides, the interface's own dipole and the other properties are unchecked.", "properties": {"barrier for holes": {"bar": "missed, with an error in a change of 0.63 eV, where 0.5 was allowed and predicting no change gives 1.03", "least_change_taken_as_resolved": "0.65 eV"}}, "failed": {"barrier for electrons": "an error in a change of 1.63 eV, against a bar of 0.50 and 1.60 for predicting no change"}}, "known_limit": "Against 12 measured cases on GaN and SiC, ten of this method's conduction edges were within about 0.8 eV, as often high as low. MgO's was about 3 eV too low, and that of an oxide of Al and Ti 1.5 eV too high. So a change in the barrier for electrons between insulators was no better than predicting none. Where our DFT code holds a lanthanide's 4f shell in the core, it uses pslibrary's PAW files with an added f projector. That projector was set by agreement with VASP, so a repeat in VASP isn't wholly independent.", "caveats": ["The learned potential treated Dy as Y. DFT has Dy with its 4f shell in the core, so the edges leave out any 4f levels.", "By our own rule, a cell is partly crystallised if its cations' strongest Bragg peak is over half a perfect crystal's. Glassy ones have 0.15 to 0.4 of it, and some lie between.", "The hybrid's gaps of these glasses can miss those of real films by about 2 eV either way. Silica's is 9.9 eV against a measured 8.9 (Afanas'ev and Stesmans, 2000), and MgO's barriers on GaN are 2.3 eV for holes and 0.1 for electrons, against a measured 1.2 and 2.8 (Supardan and colleagues, 2019)."], "quench_ps": 13.8, "partly_crystallised": false, "strongest_bragg_peak_of_the_cations": 0.211, "barriers_ev": {"electrons": 2.522, "holes": 1.511}, "r2scan_gap_at_one_k_point_ev": 2.336, "largest_force_left_ev_angstrom": 0.044, "structure_from_learned_potential": {"lattice_angstrom": [[9.567, 5.524, 0.0], [-9.567, 5.524, 0.0], [0.0, 0.0, 44.822]], "sites_fractional": [["Ga", 0.9957, 0.504, 0.6269], ["Ga", 0.1678, 0.8375, 0.6237], ["Ga", 0.0069, 0.0088, 0.6255], ["Ga", 0.1649, 0.3327, 0.6189], ["Ga", 0.3305, 0.6663, 0.6279], ["Ga", 0.3363, 0.1634, 0.6238], ["Ga", 0.4927, 0.4895, 0.6287], ["Ga", 0.6585, 0.8264, 0.6264], ["Ga", 0.5012, 0.0003, 0.623], ["Ga", 0.6747, 0.3363, 0.6241], ["Ga", 0.8333, 0.6757, 0.6308], ["Ga", 0.8223, 0.1574, 0.6272], ["N", 0.1645, 0.6663, 0.6124], ["N", 0.3349, 0.9989, 0.6094], ["N", 0.1734, 0.1713, 0.6097], ["N", 0.3321, 0.5005, 0.6117], ["N", 0.4954, 0.8291, 0.6112], ["N", 0.5028, 0.3314, 0.6123], ["N", 0.6602, 0.659, 0.6134], ["N", 0.8303, 0.9957, 0.6122], ["N", 0.6681, 0.1674, 0.6097], ["N", 0.8355, 0.5114, 0.6117], ["N", 0.9997, 0.8376, 0.6123], ["N", 0.9937, 0.3303, 0.6143], ["Ga", 0.1669, 0.6665, 0.5685], ["Ga", 0.3337, 0.9997, 0.5668], ["Ga", 0.1672, 0.1656, 0.5665], ["Ga", 0.3357, 0.5022, 0.5678], ["Ga", 0.4997, 0.8323, 0.568], ["Ga", 0.5009, 0.3339, 0.5683], ["Ga", 0.6666, 0.6653, 0.5695], ["Ga", 0.8323, 0.999, 0.5686], ["Ga", 0.667, 0.1669, 0.5672], ["Ga", 0.8339, 0.5031, 0.5685], ["Ga", 0.9985, 0.8326, 0.5686], ["Ga", 0.9969, 0.3328, 0.5681], ["N", 0.0, 0.5, 0.5538], ["N", 0.1667, 0.8333, 0.5538], ["N", 0.0, 0.0, 0.5538], ["N", 0.1667, 0.3333, 0.5538], ["N", 0.3333, 0.6667, 0.5538], ["N", 0.3333, 0.1667, 0.5538], ["N", 0.5, 0.5, 0.5538], ["N", 0.6667, 0.8333, 0.5538], ["N", 0.5, 0.0, 0.5538], ["N", 0.6667, 0.3333, 0.5538], ["N", 0.8333, 0.6667, 0.5538], ["N", 0.8333, 0.1667, 0.5538], ["Ga", 0.0, 0.5, 0.5101], ["Ga", 0.1667, 0.8333, 0.5101], ["Ga", 0.0, 0.0, 0.5101], ["Ga", 0.1667, 0.3333, 0.5101], ["Ga", 0.3333, 0.6667, 0.5101], ["Ga", 0.3333, 0.1667, 0.5101], ["Ga", 0.5, 0.5, 0.5101], ["Ga", 0.6667, 0.8333, 0.5101], ["Ga", 0.5, 0.0, 0.5101], ["Ga", 0.6667, 0.3333, 0.5101], ["Ga", 0.8333, 0.6667, 0.5101], ["Ga", 0.8333, 0.1667, 0.5101], ["N", 0.1667, 0.6667, 0.4958], ["N", 0.3333, 1.0, 0.4958], ["N", 0.1667, 0.1667, 0.4958], ["N", 0.3333, 0.5, 0.4958], ["N", 0.5, 0.8333, 0.4958], ["N", 0.5, 0.3333, 0.4958], ["N", 0.6667, 0.6667, 0.4958], ["N", 0.8333, 1.0, 0.4958], ["N", 0.6667, 0.1667, 0.4958], ["N", 0.8333, 0.5, 0.4958], ["N", 0.0, 0.8333, 0.4958], ["N", 1.0, 0.3333, 0.4958], ["Ga", 0.1667, 0.6667, 0.4521], ["Ga", 0.3333, 1.0, 0.4521], ["Ga", 0.1667, 0.1667, 0.4521], ["Ga", 0.3333, 0.5, 0.4521], ["Ga", 0.5, 0.8333, 0.4521], ["Ga", 0.5, 0.3333, 0.4521], ["Ga", 0.6667, 0.6667, 0.4521], ["Ga", 0.8333, 1.0, 0.4521], ["Ga", 0.6667, 0.1667, 0.4521], ["Ga", 0.8333, 0.5, 0.4521], ["Ga", 0.0, 0.8333, 0.4521], ["Ga", 1.0, 0.3333, 0.4521], ["N", 0.0, 0.5, 0.4379], ["N", 0.1667, 0.8333, 0.4379], ["N", 0.0, 0.0, 0.4379], ["N", 0.1667, 0.3333, 0.4379], ["N", 0.3333, 0.6667, 0.4379], ["N", 0.3333, 0.1667, 0.4379], ["N", 0.5, 0.5, 0.4379], ["N", 0.6667, 0.8333, 0.4379], ["N", 0.5, 0.0, 0.4379], ["N", 0.6667, 0.3333, 0.4379], ["N", 0.8333, 0.6667, 0.4379], ["N", 0.8333, 0.1667, 0.4379], ["Ga", 0.0, 0.5, 0.3942], ["Ga", 0.1667, 0.8333, 0.3942], ["Ga", 0.0, 0.0, 0.3942], ["Ga", 0.1667, 0.3333, 0.3942], ["Ga", 0.3333, 0.6667, 0.3942], ["Ga", 0.3333, 0.1667, 0.3942], ["Ga", 0.5, 0.5, 0.3942], ["Ga", 0.6667, 0.8333, 0.3942], ["Ga", 0.5, 0.0, 0.3942], ["Ga", 0.6667, 0.3333, 0.3942], ["Ga", 0.8333, 0.6667, 0.3942], ["Ga", 0.8333, 0.1667, 0.3942], ["N", 0.1667, 0.6667, 0.3799], ["N", 0.3333, 1.0, 0.3799], ["N", 0.1667, 0.1667, 0.3799], ["N", 0.3333, 0.5, 0.3799], ["N", 0.5, 0.8333, 0.3799], ["N", 0.5, 0.3333, 0.3799], ["N", 0.6667, 0.6667, 0.3799], ["N", 0.8333, 1.0, 0.3799], ["N", 0.6667, 0.1667, 0.3799], ["N", 0.8333, 0.5, 0.3799], ["N", 0.0, 0.8333, 0.3799], ["N", 1.0, 0.3333, 0.3799], ["H", 0.3333, 1.0, 0.3572], ["H", 0.1667, 0.1667, 0.3572], ["H", 0.3333, 0.5, 0.3572], ["H", 0.5, 0.8333, 0.3572], ["H", 0.6667, 0.6667, 0.3572], ["H", 0.6667, 0.1667, 0.3572], ["H", 0.8333, 0.5, 0.3572], ["H", 0.0, 0.8333, 0.3572], ["H", 1.0, 0.3333, 0.3572], ["Ga", 0.0028, 0.505, 0.9973], ["Ga", 0.1778, 0.8355, 0.0012], ["Ga", 0.003, 0.0027, 0.9977], ["Ga", 0.1643, 0.3288, 0.0001], ["Ga", 0.3362, 0.6612, 0.9961], ["Ga", 0.3411, 0.1699, 0.0003], ["Ga", 0.5008, 0.4914, 0.9982], ["Ga", 0.6713, 0.8298, 0.0022], ["Ga", 0.5046, 0.9995, 0.0052], ["Ga", 0.6675, 0.3324, 0.003], ["Ga", 0.8347, 0.6668, 0.0004], ["Ga", 0.8345, 0.1731, 0.0003], ["N", 0.1739, 0.667, 0.0133], ["N", 0.3375, 0.0033, 0.0159], ["N", 0.1705, 0.1641, 0.0141], ["N", 0.3364, 0.4973, 0.0126], ["N", 0.5013, 0.8269, 0.0141], ["N", 0.5017, 0.3326, 0.0162], ["N", 0.6652, 0.6597, 0.0148], ["N", 0.8365, 0.0025, 0.0137], ["N", 0.6683, 0.1674, 0.0165], ["N", 0.8359, 0.5014, 0.0142], ["N", 0.0057, 0.8343, 0.0124], ["N", 0.0027, 0.3396, 0.0143], ["Ga", 0.1678, 0.6658, 0.0571], ["Ga", 0.3333, 0.0011, 0.0589], ["Ga", 0.1672, 0.1663, 0.0575], ["Ga", 0.3341, 0.5, 0.0567], ["Ga", 0.4992, 0.8304, 0.058], ["Ga", 0.4997, 0.3336, 0.0587], ["Ga", 0.6658, 0.6644, 0.058], ["Ga", 0.8345, 0.0011, 0.0575], ["Ga", 0.6677, 0.1674, 0.0592], ["Ga", 0.8347, 0.5006, 0.0578], ["Ga", 0.0009, 0.834, 0.0571], ["Ga", 0.0007, 0.335, 0.0575], ["N", 0.0, 0.5, 0.0722], ["N", 0.1667, 0.8333, 0.0722], ["N", 0.0, 0.0, 0.0722], ["N", 0.1667, 0.3333, 0.0722], ["N", 0.3333, 0.6667, 0.0722], ["N", 0.3333, 0.1667, 0.0722], ["N", 0.5, 0.5, 0.0722], ["N", 0.6667, 0.8333, 0.0722], ["N", 0.5, 0.0, 0.0722], ["N", 0.6667, 0.3333, 0.0722], ["N", 0.8333, 0.6667, 0.0722], ["N", 0.8333, 0.1667, 0.0722], ["Ga", 0.0, 0.5, 0.1159], ["Ga", 0.1667, 0.8333, 0.1159], ["Ga", 0.0, 0.0, 0.1159], ["Ga", 0.1667, 0.3333, 0.1159], ["Ga", 0.3333, 0.6667, 0.1159], ["Ga", 0.3333, 0.1667, 0.1159], ["Ga", 0.5, 0.5, 0.1159], ["Ga", 0.6667, 0.8333, 0.1159], ["Ga", 0.5, 0.0, 0.1159], ["Ga", 0.6667, 0.3333, 0.1159], ["Ga", 0.8333, 0.6667, 0.1159], ["Ga", 0.8333, 0.1667, 0.1159], ["N", 0.1667, 0.6667, 0.1302], ["N", 0.3333, 1.0, 0.1302], ["N", 0.1667, 0.1667, 0.1302], ["N", 0.3333, 0.5, 0.1302], ["N", 0.5, 0.8333, 0.1302], ["N", 0.5, 0.3333, 0.1302], ["N", 0.6667, 0.6667, 0.1302], ["N", 0.8333, 1.0, 0.1302], ["N", 0.6667, 0.1667, 0.1302], ["N", 0.8333, 0.5, 0.1302], ["N", 0.0, 0.8333, 0.1302], ["N", 1.0, 0.3333, 0.1302], ["Ga", 0.1667, 0.6667, 0.1738], ["Ga", 0.3333, 1.0, 0.1738], ["Ga", 0.1667, 0.1667, 0.1738], ["Ga", 0.3333, 0.5, 0.1738], ["Ga", 0.5, 0.8333, 0.1738], ["Ga", 0.5, 0.3333, 0.1738], ["Ga", 0.6667, 0.6667, 0.1738], ["Ga", 0.8333, 1.0, 0.1738], ["Ga", 0.6667, 0.1667, 0.1738], ["Ga", 0.8333, 0.5, 0.1738], ["Ga", 0.0, 0.8333, 0.1738], ["Ga", 1.0, 0.3333, 0.1738], ["N", 0.0, 0.5, 0.1881], ["N", 0.1667, 0.8333, 0.1881], ["N", 0.0, 0.0, 0.1881], ["N", 0.1667, 0.3333, 0.1881], ["N", 0.3333, 0.6667, 0.1881], ["N", 0.3333, 0.1667, 0.1881], ["N", 0.5, 0.5, 0.1881], ["N", 0.6667, 0.8333, 0.1881], ["N", 0.5, 0.0, 0.1881], ["N", 0.6667, 0.3333, 0.1881], ["N", 0.8333, 0.6667, 0.1881], ["N", 0.8333, 0.1667, 0.1881], ["Ga", 0.0, 0.5, 0.2318], ["Ga", 0.1667, 0.8333, 0.2318], ["Ga", 0.0, 0.0, 0.2318], ["Ga", 0.1667, 0.3333, 0.2318], ["Ga", 0.3333, 0.6667, 0.2318], ["Ga", 0.3333, 0.1667, 0.2318], ["Ga", 0.5, 0.5, 0.2318], ["Ga", 0.6667, 0.8333, 0.2318], ["Ga", 0.5, 0.0, 0.2318], ["Ga", 0.6667, 0.3333, 0.2318], ["Ga", 0.8333, 0.6667, 0.2318], ["Ga", 0.8333, 0.1667, 0.2318], ["N", 0.1667, 0.6667, 0.2461], ["N", 0.3333, 1.0, 0.2461], ["N", 0.1667, 0.1667, 0.2461], ["N", 0.3333, 0.5, 0.2461], ["N", 0.5, 0.8333, 0.2461], ["N", 0.5, 0.3333, 0.2461], ["N", 0.6667, 0.6667, 0.2461], ["N", 0.8333, 1.0, 0.2461], ["N", 0.6667, 0.1667, 0.2461], ["N", 0.8333, 0.5, 0.2461], ["N", 0.0, 0.8333, 0.2461], ["N", 1.0, 0.3333, 0.2461], ["H", 0.3333, 1.0, 0.2688], ["H", 0.1667, 0.1667, 0.2688], ["H", 0.3333, 0.5, 0.2688], ["H", 0.5, 0.8333, 0.2688], ["H", 0.6667, 0.6667, 0.2688], ["H", 0.6667, 0.1667, 0.2688], ["H", 0.8333, 0.5, 0.2688], ["H", 0.0, 0.8333, 0.2688], ["H", 1.0, 0.3333, 0.2688], ["Dy", 0.725, 0.3536, 0.8592], ["Dy", 0.9535, 0.1649, 0.9305], ["O", 0.7715, 0.1066, 0.6678], ["O", 0.6182, 0.6073, 0.7283], ["B", 0.0834, 0.808, 0.8159], ["Dy", 0.0407, 0.5361, 0.7646], ["O", 0.8063, 0.488, 0.7653], ["O", 0.7479, 0.5385, 0.8825], ["O", 0.091, 0.7266, 0.7933], ["O", 0.3173, 0.6507, 0.6684], ["O", 0.013, 0.4078, 0.8076], ["B", 0.6925, 0.6626, 0.8179], ["O", 0.0551, 0.7164, 0.733], ["B", 0.7726, 0.5248, 0.7922], ["B", 0.3824, 0.9185, 0.9489], ["O", 0.9727, 0.4082, 0.8577], ["O", 0.4151, 0.8549, 0.72], ["O", 0.787, 0.7581, 0.8366], ["Dy", 0.2862, 0.438, 0.928], ["O", 0.4174, 0.315, 0.7871], ["Dy", 0.1823, 0.0283, 0.9302], ["O", 0.9908, 0.5599, 0.8964], ["O", 0.1944, 0.8707, 0.6649], ["O", 0.3374, 0.6491, 0.9543], ["O", 0.555, 0.1358, 0.8039], ["B", 0.3833, 0.7167, 0.7924], ["O", 0.9992, 0.5576, 0.9585], ["Dy", 0.1555, 0.6178, 0.8327], ["B", 0.9665, 0.2293, 0.7323], ["B", 0.4007, 0.705, 0.8782], ["B", 0.0886, 0.106, 0.8726], ["O", 0.91, 0.8781, 0.7295], ["O", 0.2295, 0.0071, 0.7085], ["O", 0.6433, 0.334, 0.962], ["O", 0.9578, 0.004, 0.7744], ["O", 0.1414, 0.3034, 0.9602], ["O", 0.4879, 0.4395, 0.9571], ["B", 0.8406, 0.4308, 0.6788], ["Dy", 0.4899, 0.6352, 0.6937], ["B", 0.9732, 0.4209, 0.8934], ["O", 0.3372, 0.4625, 0.7276], ["O", 0.7186, 0.7274, 0.9148], ["O", 0.17, 0.5391, 0.7266], ["B", 0.4695, 0.0623, 0.7809], ["Dy", 0.1683, 0.6862, 0.9237], ["B", 0.2031, 0.4379, 0.7254], ["O", 0.5039, 0.7475, 0.7751], ["O", 0.5397, 0.0453, 0.7559], ["O", 0.8679, 0.1818, 0.8329], ["O", 0.506, 0.3163, 0.8608], ["Dy", 0.207, 0.7243, 0.6992], ["O", 0.7723, 0.4705, 0.8184], ["O", 0.0339, 0.0683, 0.6639], ["O", 0.3345, 0.0262, 0.7797], ["Dy", 0.8508, 0.9483, 0.6876], ["Dy", 0.3217, 0.1429, 0.8234], ["O", 0.6438, 0.811, 0.6674], ["O", 0.2656, 0.5929, 0.7873], ["B", 0.6389, 0.0683, 0.6783], ["O", 0.2499, 0.8738, 0.9605], ["O", 0.8076, 0.6728, 0.9586], ["O", 0.3666, 0.9985, 0.85], ["O", 0.3867, 0.8014, 0.8143], ["Dy", 0.5662, 0.9821, 0.8365], ["Dy", 0.8139, 0.5041, 0.9299], ["O", 0.1569, 0.1697, 0.8466], ["B", 0.8722, 0.9647, 0.7493], ["Dy", 0.5716, 0.8262, 0.9225], ["Dy", 0.1184, 0.9342, 0.7563], ["B", 0.5151, 0.9802, 0.7277], ["O", 0.3947, 0.8944, 0.9198], ["O", 0.2677, 0.6744, 0.8746], ["O", 0.3825, 0.1856, 0.9584], ["O", 0.5226, 0.8202, 0.8702], ["O", 0.9116, 0.301, 0.7454], ["O", 0.9693, 0.976, 0.8693], ["Dy", 0.6469, 0.1566, 0.9282], ["Dy", 0.6958, 0.2798, 0.7414], ["O", 0.7324, 0.6293, 0.7896], ["Dy", 0.9204, 0.0063, 0.8219], ["O", 0.7199, 0.8882, 0.7533], ["O", 0.8413, 0.7154, 0.6712], ["O", 0.734, 0.0281, 0.9145], ["O", 0.9765, 0.5139, 0.6682], ["B", 0.9508, 0.323, 0.8318], ["O", 0.5192, 0.0181, 0.6633], ["O", 0.5498, 0.3149, 0.9172], ["O", 0.6904, 0.923, 0.8053], ["O", 0.6276, 0.0789, 0.7097], ["O", 0.8982, 0.0873, 0.7284], ["O", 0.1035, 0.2982, 0.72], ["O", 0.4255, 0.6182, 0.8968], ["O", 0.5522, 0.5871, 0.8227], ["B", 0.74, 0.7341, 0.9449], ["O", 0.4412, 0.4469, 0.6685], ["O", 0.8245, 0.3261, 0.9031], ["O", 0.0091, 0.0134, 0.9569], ["O", 0.8133, 0.4423, 0.7081], ["O", 0.1, 0.9373, 0.8103], ["O", 0.5721, 0.1217, 0.8778], ["B", 0.2445, 0.9986, 0.6789], ["O", 0.0739, 0.3973, 0.908], ["Dy", 0.3033, 0.2484, 0.7041], ["B", 0.4461, 0.2821, 0.892], ["B", 0.4301, 0.0751, 0.8743], ["Dy", 0.4992, 0.5356, 0.7689], ["O", 0.0637, 0.7513, 0.8438], ["B", 0.6443, 0.8623, 0.7785], ["Dy", 0.8311, 0.651, 0.7183], ["O", 0.4821, 0.2825, 0.7377], ["O", 0.0756, 0.822, 0.913], ["O", 0.6823, 0.8001, 0.9613], ["O", 0.1206, 0.1553, 0.9015], ["O", 0.8203, 0.2033, 0.9612], ["O", 0.7293, 0.3369, 0.6625], ["B", 0.5084, 0.3206, 0.9492], ["B", 0.3794, 0.2466, 0.7599], ["O", 0.5072, 0.988, 0.9638], ["Dy", 0.9252, 0.7582, 0.8773], ["Dy", 0.5581, 0.5451, 0.8721], ["O", 0.3168, 0.1274, 0.6644], ["O", 0.2424, 0.1753, 0.7511], ["O", 0.3859, 0.3665, 0.8965], ["O", 0.359, 0.1243, 0.8924]]}, "structure_after_r2scan": {"lattice_angstrom": [[9.567, 5.524, 0.0], [-9.567, 5.524, 0.0], [0.0, 0.0, 44.822]], "sites_fractional": [["Ga", 0.9934, 0.5015, 0.6277], ["Ga", 0.1664, 0.8362, 0.6239], ["Ga", 0.0054, 0.0069, 0.6258], ["Ga", 0.1651, 0.3322, 0.6201], ["Ga", 0.3271, 0.663, 0.6273], ["Ga", 0.3347, 0.1618, 0.6246], ["Ga", 0.4899, 0.4882, 0.6297], ["Ga", 0.6558, 0.8234, 0.6265], ["Ga", 0.5001, 0.9993, 0.6231], ["Ga", 0.673, 0.3342, 0.6247], ["Ga", 0.8313, 0.6731, 0.6308], ["Ga", 0.8216, 0.155, 0.6271], ["N", 0.1612, 0.6645, 0.6124], ["N", 0.3336, 0.9981, 0.6097], ["N", 0.1721, 0.17, 0.6102], ["N", 0.3313, 0.4991, 0.6114], ["N", 0.4934, 0.8276, 0.6113], ["N", 0.5012, 0.3301, 0.6129], ["N", 0.6585, 0.6569, 0.6135], ["N", 0.8287, 0.9931, 0.6122], ["N", 0.6676, 0.1664, 0.6098], ["N", 0.834, 0.5088, 0.612], ["N", 0.9983, 0.8357, 0.6123], ["N", 0.9931, 0.3291, 0.6145], ["Ga", 0.1662, 0.6663, 0.5686], ["Ga", 0.3336, 0.9997, 0.567], ["Ga", 0.1673, 0.1658, 0.5669], ["Ga", 0.3354, 0.5018, 0.5679], ["Ga", 0.4995, 0.8322, 0.5681], ["Ga", 0.5007, 0.3339, 0.5688], ["Ga", 0.6661, 0.6647, 0.5696], ["Ga", 0.8321, 0.9985, 0.5687], ["Ga", 0.667, 0.1669, 0.5673], ["Ga", 0.8337, 0.5028, 0.5688], ["Ga", 0.9983, 0.8325, 0.5687], ["Ga", 0.9971, 0.3328, 0.5684], ["N", 0.0, 0.5, 0.5538], ["N", 0.1667, 0.8333, 0.5538], ["N", 0.0, 0.0, 0.5538], ["N", 0.1667, 0.3333, 0.5538], ["N", 0.3333, 0.6667, 0.5538], ["N", 0.3333, 0.1667, 0.5538], ["N", 0.5, 0.5, 0.5538], ["N", 0.6667, 0.8333, 0.5538], ["N", 0.5, 0.0, 0.5538], ["N", 0.6667, 0.3333, 0.5538], ["N", 0.8333, 0.6667, 0.5538], ["N", 0.8333, 0.1667, 0.5538], ["Ga", 0.0, 0.5, 0.5101], ["Ga", 0.1667, 0.8333, 0.5101], ["Ga", 0.0, 0.0, 0.5101], ["Ga", 0.1667, 0.3333, 0.5101], ["Ga", 0.3333, 0.6667, 0.5101], ["Ga", 0.3333, 0.1667, 0.5101], ["Ga", 0.5, 0.5, 0.5101], ["Ga", 0.6667, 0.8333, 0.5101], ["Ga", 0.5, 0.0, 0.5101], ["Ga", 0.6667, 0.3333, 0.5101], ["Ga", 0.8333, 0.6667, 0.5101], ["Ga", 0.8333, 0.1667, 0.5101], ["N", 0.1667, 0.6667, 0.4958], ["N", 0.3333, 1.0, 0.4958], ["N", 0.1667, 0.1667, 0.4958], ["N", 0.3333, 0.5, 0.4958], ["N", 0.5, 0.8333, 0.4958], ["N", 0.5, 0.3333, 0.4958], ["N", 0.6667, 0.6667, 0.4958], ["N", 0.8333, 1.0, 0.4958], ["N", 0.6667, 0.1667, 0.4958], ["N", 0.8333, 0.5, 0.4958], ["N", 0.0, 0.8333, 0.4958], ["N", 1.0, 0.3333, 0.4958], ["Ga", 0.1667, 0.6667, 0.4521], ["Ga", 0.3333, 1.0, 0.4521], ["Ga", 0.1667, 0.1667, 0.4521], ["Ga", 0.3333, 0.5, 0.4521], ["Ga", 0.5, 0.8333, 0.4521], ["Ga", 0.5, 0.3333, 0.4521], ["Ga", 0.6667, 0.6667, 0.4521], ["Ga", 0.8333, 1.0, 0.4521], ["Ga", 0.6667, 0.1667, 0.4521], ["Ga", 0.8333, 0.5, 0.4521], ["Ga", 0.0, 0.8333, 0.4521], ["Ga", 1.0, 0.3333, 0.4521], ["N", 0.0, 0.5, 0.4379], ["N", 0.1667, 0.8333, 0.4379], ["N", 0.0, 0.0, 0.4379], ["N", 0.1667, 0.3333, 0.4379], ["N", 0.3333, 0.6667, 0.4379], ["N", 0.3333, 0.1667, 0.4379], ["N", 0.5, 0.5, 0.4379], ["N", 0.6667, 0.8333, 0.4379], ["N", 0.5, 0.0, 0.4379], ["N", 0.6667, 0.3333, 0.4379], ["N", 0.8333, 0.6667, 0.4379], ["N", 0.8333, 0.1667, 0.4379], ["Ga", 0.0, 0.5, 0.3942], ["Ga", 0.1667, 0.8333, 0.3942], ["Ga", 0.0, 0.0, 0.3942], ["Ga", 0.1667, 0.3333, 0.3942], ["Ga", 0.3333, 0.6667, 0.3942], ["Ga", 0.3333, 0.1667, 0.3942], ["Ga", 0.5, 0.5, 0.3942], ["Ga", 0.6667, 0.8333, 0.3942], ["Ga", 0.5, 0.0, 0.3942], ["Ga", 0.6667, 0.3333, 0.3942], ["Ga", 0.8333, 0.6667, 0.3942], ["Ga", 0.8333, 0.1667, 0.3942], ["N", 0.1667, 0.6667, 0.3799], ["N", 0.3333, 1.0, 0.3799], ["N", 0.1667, 0.1667, 0.3799], ["N", 0.3333, 0.5, 0.3799], ["N", 0.5, 0.8333, 0.3799], ["N", 0.5, 0.3333, 0.3799], ["N", 0.6667, 0.6667, 0.3799], ["N", 0.8333, 1.0, 0.3799], ["N", 0.6667, 0.1667, 0.3799], ["N", 0.8333, 0.5, 0.3799], ["N", 0.0, 0.8333, 0.3799], ["N", 1.0, 0.3333, 0.3799], ["H", 0.3333, 1.0, 0.3572], ["H", 0.1667, 0.1667, 0.3572], ["H", 0.3333, 0.5, 0.3572], ["H", 0.5, 0.8333, 0.3572], ["H", 0.6667, 0.6667, 0.3572], ["H", 0.6667, 0.1667, 0.3572], ["H", 0.8333, 0.5, 0.3572], ["H", 0.0, 0.8333, 0.3572], ["H", 1.0, 0.3333, 0.3572], ["Ga", 0.0028, 0.5081, 0.997], ["Ga", 0.1768, 0.8377, 0.0008], ["Ga", 0.0024, 0.0059, 0.9971], ["Ga", 0.1641, 0.3313, 0.9998], ["Ga", 0.3361, 0.6644, 0.9961], ["Ga", 0.3407, 0.1718, 0.0001], ["Ga", 0.5, 0.4936, 0.9984], ["Ga", 0.6704, 0.8322, 0.0022], ["Ga", 0.5038, 0.0014, 0.005], ["Ga", 0.6668, 0.3344, 0.0027], ["Ga", 0.8337, 0.6701, 1.0], ["Ga", 0.8337, 0.1757, 0.0003], ["N", 0.1736, 0.6695, 0.0132], ["N", 0.3371, 0.0051, 0.0157], ["N", 0.1703, 0.1666, 0.0138], ["N", 0.3359, 0.4998, 0.0126], ["N", 0.501, 0.8296, 0.0142], ["N", 0.5012, 0.3345, 0.0161], ["N", 0.6649, 0.6622, 0.0147], ["N", 0.8361, 0.005, 0.0135], ["N", 0.6674, 0.1695, 0.0164], ["N", 0.8354, 0.5041, 0.0138], ["N", 0.005, 0.8369, 0.012], ["N", 0.0026, 0.3419, 0.0141], ["Ga", 0.1678, 0.6662, 0.057], ["Ga", 0.3332, 0.0013, 0.0587], ["Ga", 0.1671, 0.1666, 0.0573], ["Ga", 0.334, 0.5003, 0.0567], ["Ga", 0.4991, 0.8309, 0.0579], ["Ga", 0.4996, 0.3336, 0.0586], ["Ga", 0.6657, 0.6647, 0.058], ["Ga", 0.8346, 0.0015, 0.0574], ["Ga", 0.6676, 0.1676, 0.0591], ["Ga", 0.8346, 0.501, 0.0575], ["Ga", 0.0008, 0.8344, 0.0569], ["Ga", 0.0008, 0.3354, 0.0574], ["N", 0.0, 0.5, 0.0722], ["N", 0.1667, 0.8333, 0.0722], ["N", 0.0, 0.0, 0.0722], ["N", 0.1667, 0.3333, 0.0722], ["N", 0.3333, 0.6667, 0.0722], ["N", 0.3333, 0.1667, 0.0722], ["N", 0.5, 0.5, 0.0722], ["N", 0.6667, 0.8333, 0.0722], ["N", 0.5, 0.0, 0.0722], ["N", 0.6667, 0.3333, 0.0722], ["N", 0.8333, 0.6667, 0.0722], ["N", 0.8333, 0.1667, 0.0722], ["Ga", 0.0, 0.5, 0.1159], ["Ga", 0.1667, 0.8333, 0.1159], ["Ga", 0.0, 0.0, 0.1159], ["Ga", 0.1667, 0.3333, 0.1159], ["Ga", 0.3333, 0.6667, 0.1159], ["Ga", 0.3333, 0.1667, 0.1159], ["Ga", 0.5, 0.5, 0.1159], ["Ga", 0.6667, 0.8333, 0.1159], ["Ga", 0.5, 0.0, 0.1159], ["Ga", 0.6667, 0.3333, 0.1159], ["Ga", 0.8333, 0.6667, 0.1159], ["Ga", 0.8333, 0.1667, 0.1159], ["N", 0.1667, 0.6667, 0.1302], ["N", 0.3333, 1.0, 0.1302], ["N", 0.1667, 0.1667, 0.1302], ["N", 0.3333, 0.5, 0.1302], ["N", 0.5, 0.8333, 0.1302], ["N", 0.5, 0.3333, 0.1302], ["N", 0.6667, 0.6667, 0.1302], ["N", 0.8333, 1.0, 0.1302], ["N", 0.6667, 0.1667, 0.1302], ["N", 0.8333, 0.5, 0.1302], ["N", 0.0, 0.8333, 0.1302], ["N", 1.0, 0.3333, 0.1302], ["Ga", 0.1667, 0.6667, 0.1738], ["Ga", 0.3333, 1.0, 0.1738], ["Ga", 0.1667, 0.1667, 0.1738], ["Ga", 0.3333, 0.5, 0.1738], ["Ga", 0.5, 0.8333, 0.1738], ["Ga", 0.5, 0.3333, 0.1738], ["Ga", 0.6667, 0.6667, 0.1738], ["Ga", 0.8333, 1.0, 0.1738], ["Ga", 0.6667, 0.1667, 0.1738], ["Ga", 0.8333, 0.5, 0.1738], ["Ga", 0.0, 0.8333, 0.1738], ["Ga", 1.0, 0.3333, 0.1738], ["N", 0.0, 0.5, 0.1881], ["N", 0.1667, 0.8333, 0.1881], ["N", 0.0, 0.0, 0.1881], ["N", 0.1667, 0.3333, 0.1881], ["N", 0.3333, 0.6667, 0.1881], ["N", 0.3333, 0.1667, 0.1881], ["N", 0.5, 0.5, 0.1881], ["N", 0.6667, 0.8333, 0.1881], ["N", 0.5, 0.0, 0.1881], ["N", 0.6667, 0.3333, 0.1881], ["N", 0.8333, 0.6667, 0.1881], ["N", 0.8333, 0.1667, 0.1881], ["Ga", 0.0, 0.5, 0.2318], ["Ga", 0.1667, 0.8333, 0.2318], ["Ga", 0.0, 0.0, 0.2318], ["Ga", 0.1667, 0.3333, 0.2318], ["Ga", 0.3333, 0.6667, 0.2318], ["Ga", 0.3333, 0.1667, 0.2318], ["Ga", 0.5, 0.5, 0.2318], ["Ga", 0.6667, 0.8333, 0.2318], ["Ga", 0.5, 0.0, 0.2318], ["Ga", 0.6667, 0.3333, 0.2318], ["Ga", 0.8333, 0.6667, 0.2318], ["Ga", 0.8333, 0.1667, 0.2318], ["N", 0.1667, 0.6667, 0.2461], ["N", 0.3333, 1.0, 0.2461], ["N", 0.1667, 0.1667, 0.2461], ["N", 0.3333, 0.5, 0.2461], ["N", 0.5, 0.8333, 0.2461], ["N", 0.5, 0.3333, 0.2461], ["N", 0.6667, 0.6667, 0.2461], ["N", 0.8333, 1.0, 0.2461], ["N", 0.6667, 0.1667, 0.2461], ["N", 0.8333, 0.5, 0.2461], ["N", 0.0, 0.8333, 0.2461], ["N", 1.0, 0.3333, 0.2461], ["H", 0.3333, 1.0, 0.2688], ["H", 0.1667, 0.1667, 0.2688], ["H", 0.3333, 0.5, 0.2688], ["H", 0.5, 0.8333, 0.2688], ["H", 0.6667, 0.6667, 0.2688], ["H", 0.6667, 0.1667, 0.2688], ["H", 0.8333, 0.5, 0.2688], ["H", 0.0, 0.8333, 0.2688], ["H", 1.0, 0.3333, 0.2688], ["Dy", 0.7242, 0.3638, 0.8612], ["Dy", 0.952, 0.1764, 0.9303], ["O", 0.7724, 0.1019, 0.6674], ["O", 0.6102, 0.6028, 0.7276], ["B", 0.0747, 0.8114, 0.8157], ["Dy", 0.028, 0.5288, 0.7642], ["O", 0.7921, 0.4732, 0.7662], ["O", 0.7458, 0.547, 0.8845], ["O", 0.0746, 0.7301, 0.7924], ["O", 0.3008, 0.6354, 0.6673], ["O", 0.0021, 0.4061, 0.8079], ["B", 0.6859, 0.6591, 0.8176], ["O", 0.0449, 0.7055, 0.7326], ["B", 0.7653, 0.5184, 0.7928], ["B", 0.3794, 0.9249, 0.9486], ["O", 0.9708, 0.4093, 0.8583], ["O", 0.4168, 0.8231, 0.7154], ["O", 0.7814, 0.7554, 0.8362], ["Dy", 0.286, 0.4508, 0.9278], ["O", 0.4061, 0.3131, 0.7874], ["Dy", 0.1805, 0.0381, 0.9291], ["O", 0.9862, 0.5668, 0.8955], ["O", 0.1916, 0.8662, 0.6652], ["O", 0.3386, 0.657, 0.9542], ["O", 0.5708, 0.1368, 0.794], ["B", 0.3734, 0.7192, 0.7923], ["O", 0.0008, 0.5658, 0.9583], ["Dy", 0.1475, 0.6192, 0.8322], ["B", 0.9587, 0.2162, 0.7329], ["B", 0.3988, 0.7188, 0.877], ["B", 0.0734, 0.1072, 0.8719], ["O", 0.8981, 0.8626, 0.7299], ["O", 0.2253, 0.9999, 0.7093], ["O", 0.6413, 0.3384, 0.9617], ["O", 0.9456, 0.9902, 0.7744], ["O", 0.1419, 0.3108, 0.9598], ["O", 0.4858, 0.4439, 0.9572], ["B", 0.8344, 0.4212, 0.6804], ["Dy", 0.4768, 0.639, 0.695], ["B", 0.9726, 0.4286, 0.8932], ["O", 0.3285, 0.4565, 0.7288], ["O", 0.7089, 0.7314, 0.9146], ["O", 0.1572, 0.5273, 0.7265], ["B", 0.4552, 0.0526, 0.7773], ["Dy", 0.1671, 0.6933, 0.9226], ["B", 0.1933, 0.4282, 0.7261], ["O", 0.4924, 0.7403, 0.7755], ["O", 0.4928, 0.0162, 0.75], ["O", 0.8485, 0.1812, 0.8333], ["O", 0.5078, 0.3318, 0.8612], ["Dy", 0.1908, 0.7079, 0.6981], ["O", 0.7735, 0.4739, 0.8197], ["O", 0.0308, 0.0596, 0.6646], ["O", 0.3247, 0.0249, 0.7822], ["Dy", 0.846, 0.935, 0.6876], ["Dy", 0.2997, 0.1458, 0.8229], ["O", 0.6369, 0.8043, 0.6673], ["O", 0.2502, 0.5999, 0.7873], ["B", 0.6398, 0.0601, 0.6781], ["O", 0.2468, 0.8782, 0.9602], ["O", 0.8028, 0.6774, 0.9581], ["O", 0.376, 0.0226, 0.8466], ["O", 0.3828, 0.8084, 0.8138], ["Dy", 0.5676, 0.9956, 0.8344], ["Dy", 0.8123, 0.5091, 0.9306], ["O", 0.1344, 0.1725, 0.8454], ["B", 0.861, 0.9508, 0.7492], ["Dy", 0.5676, 0.8329, 0.9223], ["Dy", 0.1075, 0.9247, 0.7568], ["B", 0.5024, 0.9539, 0.7242], ["O", 0.3927, 0.904, 0.9193], ["O", 0.2649, 0.6866, 0.8735], ["O", 0.3804, 0.1894, 0.9581], ["O", 0.5198, 0.8353, 0.8693], ["O", 0.9021, 0.2843, 0.7469], ["O", 0.9586, 0.9744, 0.8692], ["Dy", 0.6432, 0.1614, 0.9281], ["Dy", 0.6838, 0.2564, 0.7446], ["O", 0.7238, 0.6215, 0.7896], ["Dy", 0.9074, 0.0025, 0.8216], ["O", 0.7085, 0.8777, 0.7531], ["O", 0.8388, 0.7103, 0.6713], ["O", 0.7321, 0.0353, 0.9149], ["O", 0.9707, 0.5079, 0.6693], ["B", 0.9391, 0.3219, 0.8321], ["O", 0.52, 0.017, 0.6633], ["O", 0.5463, 0.32, 0.9169], ["O", 0.6815, 0.9198, 0.8046], ["O", 0.6255, 0.0572, 0.7095], ["O", 0.8924, 0.0746, 0.7281], ["O", 0.0962, 0.2878, 0.7207], ["O", 0.4225, 0.6306, 0.8957], ["O", 0.5461, 0.5872, 0.8227], ["B", 0.7332, 0.7377, 0.9446], ["O", 0.4304, 0.4463, 0.6691], ["O", 0.8251, 0.3321, 0.9041], ["O", 0.0068, 0.0209, 0.9563], ["O", 0.8084, 0.4264, 0.7102], ["O", 0.0919, 0.942, 0.8113], ["O", 0.5719, 0.1335, 0.877], ["B", 0.2411, 0.9936, 0.6796], ["O", 0.0765, 0.4118, 0.9085], ["Dy", 0.299, 0.2441, 0.7048], ["B", 0.4444, 0.2926, 0.8915], ["B", 0.4324, 0.0917, 0.8723], ["Dy", 0.4952, 0.5318, 0.7683], ["O", 0.0627, 0.7561, 0.8436], ["B", 0.6333, 0.8545, 0.7783], ["Dy", 0.8188, 0.6358, 0.7181], ["O", 0.4731, 0.2778, 0.7387], ["O", 0.077, 0.8308, 0.9124], ["O", 0.6761, 0.8035, 0.9613], ["O", 0.1119, 0.1589, 0.9003], ["O", 0.818, 0.2103, 0.9615], ["O", 0.7221, 0.3341, 0.6635], ["B", 0.5062, 0.3254, 0.9489], ["B", 0.3693, 0.2414, 0.7605], ["O", 0.5049, 0.992, 0.9635], ["Dy", 0.9246, 0.7612, 0.8772], ["Dy", 0.5588, 0.5576, 0.8726], ["O", 0.3141, 0.1234, 0.6653], ["O", 0.2327, 0.1674, 0.7519], ["O", 0.3831, 0.3754, 0.8969], ["O", 0.3552, 0.1337, 0.8904]]}, "definitions": "The barrier for holes is the channel's valence edge less the insulator's, and that for electrons is the insulator's conduction edge less the channel's. By our own rule, the glass's valence edge passes over one filled level for every 20 anions, which in oxides usually puts it 0.2 to 0.7 eV under the highest, and with nitrogen can put it further. Its conduction edge passes over up to as many empty levels that are spread over fewer than ten atoms.", "run_times": ["r²SCAN and HSE06 on the channel's crystal in our DFT code (4 atoms): 11 s on 16 vCPUs (Intel Xeon).", "melt, quench and vibrations of the glass with PET-MAD, 6 runs (110 atoms): 1,950 to 2,442 s each on 4 vCPUs (AMD EPYC).", "r²SCAN relaxation of the glass in our DFT code, 6 runs (110 atoms): 220 to 548 s each on 16 vCPUs (Intel Xeon).", "levels of the glass in our DFT code, once with HSE06 and twice with dielectric-dependent PBE0, 6 runs (110 atoms): 208 to 405 s each on 16 vCPUs (AMD EPYC, Intel Xeon).", "melt and quench of the insulator on the channel with PET-MAD, 10 runs (292 atoms): 852 to 3,991 s each on 16 vCPUs (AMD EPYC, Intel Xeon).", "r²SCAN relaxation of the stack in our DFT code, 10 runs (382 atoms): 375 to 1,907 s each on 16 vCPUs (AMD EPYC, Intel Xeon)."]}